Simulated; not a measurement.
{"material": "amorphous SiO₂/largely crystalline HfO₂ with an oxide layer of 50% Be and 50% Y", "family": "dipole layers between amorphous silica and largely crystalline hafnia", "design": {"dopant": "Be", "codopant": "Y", "share": 50}, "added_cations_1e14_per_cm2": {"Be": 3.63, "Y": 3.63}, "method": "Learned potentials made this structure. NEP89 quenched the two films, and PET-MAD relaxed them, and then, with every mass set to 25 u, melted the middle of the stack at 5000 K, held it at 3200 K for 4.5 ps, cooled it to 1400 K in 9 ps and then to 100 K, and relaxed it. r²SCAN at 500 eV (PAW, Γ point, dipole correction) then relaxed it for up to 12 steps, towards 0.12 eV/Å. Atoms tagged 0 stayed where the potentials put them, and those tagged 2 moved as one body. The undoped stacks' and crystalline oxides' values were calculated beforehand in the DFT code, with the same PAW files. A threshold shift is the vacuum step of a blank, which is the same stack with a layer of HfO₂, less this stack's.", "check_against_measurements": "This method missed its check: for six elements, differences between mean shifts were 0.32 V off, where 0.25 was allowed and predicting no change gives 0.44. That supports a large change's direction, and not its size. The other quantities are unchecked. No measured shift was compared for Be. Measured with Y alone, in other stacks: −0.14 V for 0.1 nm of its oxide, and −0.22 V for 0.7 nm (Zheng et al., IEEE Transactions on Electron Devices, 2022).", "limits": "There is no silicon channel, gate metal or fixed charge, and the layer was put at the interface by hand. The potentials have no explicit long-range electrostatics. PET-MAD's energies favour large dipoles more than r²SCAN's do, so it probably exaggerates differences between layers. The slab's free faces can set its gap. The melt's height is fixed by an assumed volume for each oxide, which the added thickness mostly repeats.", "note": "This is one small glass. Its step scatters from glass to glass by 0.6 to 1.2 V, depending on the layer, so only the mean of many is a prediction. A state's shares are as the DFT code divides it among the atoms, and another division would give other shares.", "zero_of_the_shifts": "The blank only adds HfO₂ to HfO₂, which should shift nothing, yet its vacuum step lies 0.26 ± 0.05 V from that of the stack with no layer, for an unknown cause. So the zero of these shifts is unsure by about that much, and those from the blank were mostly more negative than the measured ones. This layer's mean shift is negative from the blank and positive from the stack with no layer, so the calculation doesn't show which way it moves a threshold.", "threshold_shift_of_all_cells_V": {"mean": -0.148, "standard_error": 0.07, "cells": 128, "mean_from_the_stack_with_no_layer": 0.117}, "r2SCAN": {"vacuum_step_hafnia_less_silica_eV": -1.003, "slab_gap_eV": 4.339, "highest_filled_state_shares": {"O": 0.95, "Si": 0.03, "Hf": 0.01, "Be": 0.01, "Y": 0.0}, "lowest_empty_state_shares": {"O": 0.39, "Si": 0.0, "Hf": 0.6, "Be": 0.0, "Y": 0.0}, "threshold_shift_V": -0.263, "largest_force_left_eV_per_angstrom": 0.113, "dopants": {"Be": {"effective_coordination_number": 3.26, "oxygen_bond_angstrom": 1.601, "share_of_its_oxygens_on_Si": 0.46, "share_of_its_oxygens_on_Hf": 0.69}, "Y": {"effective_coordination_number": 5.12, "oxygen_bond_angstrom": 2.264, "share_of_its_oxygens_on_Si": 0.37, "share_of_its_oxygens_on_Hf": 0.84}}, "Si_O_Si_bridges": 41, "oxygens_on_one_Si": 14, "O_O_bonds": 0}, "structure_from_the_learned_potentials": {"cell_angstrom": [10.5, 10.5, 29.0], "elements": "O O Si O O O O O O Si Si O Si Si Si O O O Si O O O Si O O O Si Si O O Si O O O Si O Si O O Si O O O O O Si O Si O Si Si O O Si Si Si O O O O O Si O O O O Si Si O O O O Hf O O Hf Hf O O Hf O O O Hf O O O O O O O O O Hf O O O Hf Hf O O Hf O Hf O O Hf O Hf O Hf O O O Hf O Hf Hf O O O O O Hf Hf O Hf Hf Hf Hf O O O O O O Hf O O O O Hf O O Be O O Be O O O Y Be O Y O Y Y O Be O O", "tags": "011110111000001011111011111000010110111000100010011000110110111011010101211221211111222112112222112221111222212121111222221121121111112211222222111111111111111111", "positions_angstrom": [[4.499, 5.243, 8.32], [1.382, 0.183, 11.428], [3.862, 4.761, 12.638], [5.41, 8.088, 14.489], [4.774, 5.528, 13.72], [5.368, 9.921, 8.15], [10.493, 4.083, 12.011], [6.129, 6.218, 10.056], [8.156, 4.802, 11.092], [0.792, 3.009, 8.971], [7.914, 2.068, 6.696], [8.447, 5.785, 8.83], [2.76, 0.124, 5.956], [0.438, 2.083, 6.186], [7.721, 6.098, 10.25], [2.792, 8.955, 5.543], [3.094, 3.489, 13.367], [9.723, 9.345, 11.813], [0.813, 9.294, 12.024], [8.154, 7.455, 10.994], [9.558, 7.165, 13.21], [0.823, 3.657, 5.801], [7.526, 2.404, 12.96], [6.027, 0.998, 10.172], [1.707, 9.065, 16.163], [8.225, 1.459, 14.07], [2.571, 0.848, 10.565], [3.788, 9.513, 8.344], [1.086, 4.467, 8.252], [6.609, 2.054, 5.691], [2.963, 7.455, 6.373], [4.468, 4.522, 11.124], [4.731, 3.863, 6.066], [8.411, 2.306, 11.606], [4.639, 5.634, 9.898], [4.02, 1.155, 5.538], [2.756, 7.141, 11.59], [2.436, 5.646, 12.347], [7.589, 8.887, 13.275], [8.201, 5.135, 7.373], [9.337, 1.757, 5.943], [6.716, 5.608, 6.804], [3.122, 10.449, 14.55], [8.079, 3.522, 7.4], [2.84, 0.066, 7.575], [6.01, 0.874, 8.566], [1.942, 2.23, 9.895], [5.057, 2.26, 6.224], [9.622, 5.495, 6.602], [9.236, 3.608, 11.114], [5.324, 0.916, 11.63], [3.342, 8.028, 7.85], [1.396, 0.926, 5.496], [5.08, 5.308, 6.791], [2.403, 9.028, 14.654], [9.511, 6.672, 14.747], [7.493, 1.018, 7.887], [3.768, 1.367, 11.546], [3.738, 7.868, 12.581], [1.676, 6.366, 6.39], [3.478, 6.719, 10.198], [6.107, 9.342, 13.805], [9.885, 3.171, 9.71], [4.261, 6.503, 5.993], [3.317, 10.052, 9.836], [8.636, 3.1, 16.029], [0.707, 5.04, 6.74], [8.684, 8.213, 12.327], [0.707, 1.94, 7.768], [1.142, 9.162, 13.611], [5.08, 1.998, 7.837], [5.953, 2.083, 12.627], [9.1, 4.69, 21.965], [5.809, 9.926, 19.878], [7.491, 4.856, 17.708], [3.849, 2.103, 23.071], [7.349, 2.104, 23.073], [10.006, 7.67, 15.93], [5.598, 6.052, 23.446], [1.427, 6.848, 16.318], [1.973, 10.174, 19.95], [2.548, 2.584, 16.147], [8.94, 7.286, 18.978], [0.499, 1.236, 19.451], [0.345, 8.826, 21.689], [9.102, 3.248, 23.495], [3.848, 8.825, 21.686], [4.183, 4.02, 18.172], [5.901, 2.609, 15.602], [3.853, 6.104, 21.487], [7.381, 2.127, 17.875], [2.415, 2.236, 19.385], [7.343, 8.824, 21.688], [9.093, 9.938, 21.972], [7.347, 6.106, 21.487], [9.094, 0.804, 23.445], [2.094, 5.153, 19.755], [0.186, 6.167, 19.325], [5.596, 9.942, 21.975], [7.353, 3.575, 21.679], [2.098, 3.245, 23.489], [2.187, 3.667, 17.792], [5.499, 10.033, 12.413], [7.418, 1.157, 16.016], [9.128, 4.836, 19.801], [0.349, 6.106, 21.486], [5.601, 4.692, 21.964], [5.597, 0.807, 23.452], [0.346, 7.349, 23.075], [3.622, 7.916, 18.866], [3.847, 7.35, 23.075], [3.981, 10.166, 17.511], [9.093, 8.494, 23.5], [5.658, 4.837, 19.868], [9.012, 3.47, 18.008], [0.973, 7.69, 18.211], [7.389, 6.042, 19.272], [0.347, 2.102, 23.069], [2.096, 6.05, 23.442], [3.851, 3.574, 21.677], [2.097, 0.803, 23.442], [0.345, 0.855, 21.486], [5.894, 7.054, 18.409], [7.354, 0.883, 19.412], [7.343, 7.349, 23.076], [0.296, 5.052, 17.656], [1.112, 4.178, 13.55], [2.096, 9.937, 21.97], [5.428, 9.039, 18.204], [3.937, 5.923, 19.09], [2.844, 7.435, 14.861], [9.152, 2.175, 19.597], [5.325, 2.054, 19.638], [9.049, 10.156, 19.742], [3.855, 0.855, 21.488], [2.097, 8.493, 23.498], [2.334, 9.33, 18.22], [0.388, 2.506, 17.728], [7.344, 0.855, 21.489], [0.349, 3.575, 21.675], [5.594, 8.496, 23.504], [2.101, 4.689, 21.964], [9.097, 6.052, 23.444], [5.6, 3.25, 23.49], [4.335, 7.169, 13.888], [0.615, 10.481, 17.9], [6.086, 0.044, 14.915], [3.847, 1.734, 20.071], [7.136, 10.029, 17.628], [9.23, 0.256, 16.154], [8.113, 6.127, 15.151], [6.75, 4.618, 15.495], [5.266, 3.454, 19.077], [1.411, 7.972, 11.273], [9.344, 9.111, 17.652], [0.159, 2.707, 14.403], [4.165, 1.801, 14.749], [0.717, 1.094, 15.915], [2.785, 5.741, 17.266], [9.058, 2.867, 14.575], [7.865, 3.813, 13.683], [0.43, 5.667, 14.79]]}, "structure_after_r2SCAN": {"cell_angstrom": [10.5, 10.5, 29.0], "elements": "O O Si O O O O O O Si Si O Si Si Si O O O Si O O O Si O O O Si Si O O Si O O O Si O Si O O Si O O O O O Si O Si O Si Si O O Si Si Si O O O O O Si O O O O Si Si O O O O Hf O O Hf Hf O O Hf O O O Hf O O O O O O O O O Hf O O O Hf Hf O O Hf O Hf O O Hf O Hf O Hf O O O Hf O Hf Hf O O O O O Hf Hf O Hf Hf Hf Hf O O O O O O Hf O O O O Hf O O Be O O Be O O O Y Be O Y O Y Y O Be O O", "tags": "011110111000001011111011111000010110111000100010011000110110111011010101211221211111222112112222112221111222212121111222221121121111112211222222111111111111111111", "positions_angstrom": [[4.499, 5.243, 8.32], [1.413, 0.211, 11.454], [3.863, 4.77, 12.602], [5.44, 8.089, 14.446], [4.768, 5.553, 13.669], [5.368, 9.921, 8.15], [10.478, 4.103, 11.992], [6.131, 6.253, 10.051], [8.103, 4.756, 11.066], [0.792, 3.009, 8.971], [7.914, 2.068, 6.696], [8.447, 5.785, 8.83], [2.76, 0.124, 5.956], [0.438, 2.083, 6.186], [7.719, 6.086, 10.249], [2.792, 8.955, 5.543], [3.108, 3.494, 13.334], [9.752, 9.359, 11.804], [0.843, 9.311, 12.024], [8.202, 7.42, 11.008], [9.628, 7.193, 13.212], [0.823, 3.657, 5.801], [7.579, 2.375, 12.966], [6.044, 1.007, 10.169], [1.78, 9.045, 16.168], [8.293, 1.431, 14.068], [2.59, 0.864, 10.568], [3.788, 9.513, 8.344], [1.086, 4.467, 8.252], [6.609, 2.054, 5.691], [2.963, 7.455, 6.373], [4.471, 4.524, 11.093], [4.731, 3.863, 6.066], [8.436, 2.274, 11.597], [4.648, 5.649, 9.888], [4.02, 1.155, 5.538], [2.764, 7.156, 11.563], [2.437, 5.656, 12.305], [7.627, 8.898, 13.246], [8.201, 5.135, 7.373], [9.337, 1.757, 5.943], [6.716, 5.608, 6.804], [3.131, 10.485, 14.564], [8.079, 3.522, 7.4], [2.84, 0.066, 7.575], [6.01, 0.874, 8.566], [1.951, 2.241, 9.896], [5.057, 2.26, 6.224], [9.622, 5.495, 6.602], [9.224, 3.597, 11.1], [5.348, 0.929, 11.628], [3.342, 8.028, 7.85], [1.396, 0.926, 5.496], [5.08, 5.308, 6.791], [2.445, 9.04, 14.645], [9.588, 6.673, 14.741], [7.493, 1.018, 7.887], [3.797, 1.386, 11.538], [3.745, 7.887, 12.546], [1.676, 6.366, 6.39], [3.486, 6.731, 10.175], [6.15, 9.343, 13.788], [9.881, 3.17, 9.696], [4.261, 6.503, 5.993], [3.321, 10.064, 9.833], [8.732, 3.094, 16.022], [0.707, 5.04, 6.74], [8.731, 8.213, 12.319], [0.707, 1.94, 7.768], [1.183, 9.168, 13.608], [5.08, 1.998, 7.837], [5.994, 2.078, 12.638], [9.221, 4.703, 21.962], [5.917, 9.922, 19.869], [7.616, 4.857, 17.705], [3.97, 2.116, 23.067], [7.47, 2.117, 23.069], [10.087, 7.652, 15.936], [5.718, 6.065, 23.442], [1.519, 6.839, 16.306], [2.097, 10.186, 19.94], [2.656, 2.6, 16.14], [9.049, 7.286, 18.97], [0.626, 1.247, 19.447], [0.466, 8.839, 21.686], [9.222, 3.26, 23.491], [3.969, 8.838, 21.683], [4.296, 4.031, 18.169], [6.0, 2.587, 15.58], [3.973, 6.117, 21.484], [7.477, 2.128, 17.872], [2.539, 2.249, 19.391], [7.464, 8.837, 21.684], [9.214, 9.951, 21.969], [7.467, 6.118, 21.484], [9.215, 0.817, 23.441], [2.206, 5.164, 19.746], [0.299, 6.166, 19.317], [5.717, 9.955, 21.972], [7.474, 3.588, 21.675], [2.218, 3.258, 23.485], [2.309, 3.683, 17.795], [5.516, 10.048, 12.417], [7.503, 1.126, 16.018], [9.245, 4.837, 19.79], [0.47, 6.119, 21.482], [5.722, 4.705, 21.96], [5.718, 0.82, 23.448], [0.466, 7.362, 23.072], [3.736, 7.93, 18.895], [3.968, 7.363, 23.072], [4.09, 10.139, 17.483], [9.213, 8.506, 23.496], [5.777, 4.841, 19.864], [9.122, 3.457, 18.003], [1.074, 7.695, 18.21], [7.506, 6.045, 19.266], [0.468, 2.115, 23.066], [2.217, 6.063, 23.438], [3.972, 3.587, 21.674], [2.218, 0.816, 23.439], [0.465, 0.868, 21.482], [6.0, 7.044, 18.397], [7.463, 0.878, 19.405], [7.464, 7.362, 23.073], [0.425, 5.062, 17.647], [1.13, 4.182, 13.504], [2.217, 9.95, 21.967], [5.53, 9.029, 18.204], [4.054, 5.939, 19.086], [2.9, 7.446, 14.832], [9.262, 2.177, 19.592], [5.434, 2.072, 19.65], [9.167, 10.16, 19.736], [3.975, 0.868, 21.484], [2.217, 8.506, 23.494], [2.44, 9.325, 18.213], [0.511, 2.524, 17.737], [7.465, 0.868, 21.485], [0.47, 3.588, 21.672], [5.715, 8.509, 23.501], [2.221, 4.702, 21.96], [9.218, 6.065, 23.44], [5.72, 3.262, 23.487], [4.359, 7.179, 13.84], [0.742, 10.501, 17.891], [6.155, 0.026, 14.916], [3.96, 1.744, 20.079], [7.239, 10.025, 17.624], [9.342, 0.283, 16.17], [8.179, 6.129, 15.115], [6.877, 4.584, 15.535], [5.379, 3.467, 19.078], [1.426, 7.999, 11.247], [9.471, 9.116, 17.656], [0.223, 2.704, 14.379], [4.247, 1.816, 14.729], [0.837, 1.114, 15.907], [2.905, 5.774, 17.259], [9.127, 2.84, 14.561], [7.954, 3.777, 13.68], [0.488, 5.658, 14.769]]}, "run_times": ["melt and quench of 2 cells with the learned potential PET-MAD, 64 runs (162 atoms): 2,547 to 5,842 s each on 4 vCPUs (AMD EPYC, Intel Xeon).", "r²SCAN relaxation, 128 runs (162 atoms): 96 to 943 s each on 16 vCPUs (AMD EPYC, Intel Xeon).", "HSE06 single point, 4 runs (162 atoms): 410 to 901 s each on 16 vCPUs (AMD EPYC, Intel Xeon)."]}